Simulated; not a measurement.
{"formula": "V2Ni9Si", "space_group": "P4/mmm", "property": "plasma frequency and Fermi velocity", "method": {"name": "r²SCAN", "program": "The DFT code and BoltzTraP2 26.3.1", "known_error": "In our tests on 28 metals, its plasma frequencies missed the measured ones by 13% in the median and were mostly too high, most of all in the magnets Fe and FeSn, at 1.7 and 2.6 times the measured."}, "notes": ["BoltzTraP2 interpolated the bands from 525 irreducible k-points. The sums over the Fermi surface are at 300 K, without spin–orbit coupling. The plasma frequency is Drude's, unscreened. All electrons are taken to have one mean free path λ, which isn't calculated. Correlations that make electrons heavier are left out.", "These are the figures of the magnetic order that is given, and can change much with that order.", "The remaining notes are on the crystal's structure and ground state.", "r²SCAN can give a metal moments that are too large, or that the real one lacks, and can choose the wrong order."], "structure": {"cell": {"a": 3.504, "c": 10.51}, "sites": [["V", "2g", 0, 0, 0.33], ["Ni", "1c", 0.5, 0.5, 0], ["Ni", "2e", 0, 0.5, 0.5], ["Ni", "2h", 0.5, 0.5, 0.3319], ["Ni", "4i", 0, 0.5, 0.1642], ["Si", "1a", 0, 0, 0]], "relaxed_in": "r²SCAN", "starting_structure": "a calculated one from the Alexandria database"}, "values": {"plasma_frequency_eV": 2.0, "rms_fermi_velocity_1e5_m_per_s": 1.38, "resistivity_times_mean_free_path_1e-16_ohm_m2": 19.0, "lowest_plasma_frequency_eV": 1.64, "highest_plasma_frequency_eV": 2.15, "resistivity_times_mean_free_path_along_best_axis_1e-16_ohm_m2": 16.6, "resistivity_times_mean_free_path_along_worst_axis_1e-16_ohm_m2": 26.6}, "ground_state": {"method": "r²SCAN", "program": "dft", "energy_above_hull_meV_per_atom": 35, "magnetic_order": "antiferromagnetic"}, "notes_on_the_results": {"notes": ["The plasma frequency is 2.15 eV in the ab plane and 1.64 along c, with a root mean square of 2.00. On their own k-mesh, these sums have 0.86 states per eV and atom at the Fermi level.", "The resistivity times λ is 16.6 × 10⁻¹⁶ Ω m² in the ab plane and 26.6 along c, with a harmonic mean of 19.0."]}, "run_times": {"this_property": ["r²SCAN single point with band energies, 12 runs (24 atoms, 400 k-points, spin-polarised): from 43 s to 1.9 min (both of those: bands at 160 k-points) on 16 vCPUs, summing to 15 min.", "BoltzTraP2, band interpolation and Boltzmann transport, 4 runs (24 atoms, 28 bands): from 7 s (87 irreducible k-points) to 12 s (525 irreducible k-points) on 4 vCPUs (Intel Xeon), summing to 34 s.", "Together these used 4.0 vCPU-hours."]}}